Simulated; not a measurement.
{"formula": "ZnGeAs2", "space_group": "I-42d", "property": "point defect", "of": {"defect": "Zn vacancy"}, "method": {"name": "r²SCAN supercell at one k-point, searched from several starting structures in PBEsol, corrected for its size, and set against HSE06's band edges", "program": "VASP 6.6.1, with our DFT code for the band edges and the permittivity, and pydefect 0.10.1 for the correction", "known_error": "This sort of defect wasn't checked systematically, but donors' levels deeper than 0.1 eV were 0.4 eV from measured ones on average, and anion vacancies' 0.6 eV; formation energies were 0.5 eV off for Schottky and Frenkel pairs, nearly all in halides, and a like calculation of neutral oxygen vacancies was 0.8 eV off."}, "notes": ["Charges from +2 to −2 were calculated, in a supercell of 48 atoms whose images lie 10.6 Å apart. There, at one mean-value k-point, away from Γ, VASP relaxed 17 defect structures with PBEsol, and then, with r²SCAN, the best at each charge that the defect held. A relaxation stops, often at its first step in the second functional, once it is predicted to gain under 4 meV more in the first or 8 meV in the second, and that gain is counted. One that runs out of steps may have up to 50 meV left. The size correction (after Kumagai and Oba) uses a static permittivity of 14.9 to 15.4 by axis.", "At a charge of 0 or above, the vacancy's holes can bond the anions around it in many ways. So further starting structures brought those anions together, or moved one towards the empty site. The most promising new structures, if any, were also relaxed in r²SCAN, and count where it finds them clearly lower. A still lower one isn't ruled out.", "Only the nearest neighbours are listed, so longer bonds may be left out."], "caution": "Some of these results are doubtful; see the notes after them.", "values": {"host_band_gap_eV": 1.03, "stable_charges": [0, -1, -2], "transition_levels": [{"charges": "0/-1", "above_valence_band_eV": 0.01, "below_conduction_band_eV": 1.02, "kind": "shallow acceptor"}, {"charges": "-1/-2", "above_valence_band_eV": 0.06, "below_conduction_band_eV": 0.98, "kind": "shallow acceptor"}], "formation_energy_with_fermi_level_at_valence_band_top_eV": {"0": 2.13, "-1": 2.14, "-2": 2.2}, "formation_energy_with_fermi_level_in_mid_gap_eV": 1.16, "growth_for_these_energies": {"favours_the_defect": "most", "chemical_potentials_from_elements_at_0_K_eV": {"Zn": -0.72}, "in_equilibrium_with": ["solid GeAs₂ from the Materials Project"]}, "opposite_growth": {"chemical_potentials_from_elements_at_0_K_eV": {"Zn": -0.09}, "in_equilibrium_with": ["elemental Ge", "solid Zn₃As₂ from the Materials Project"], "adds_to_formation_energy_eV": 0.63}}, "structure": {"cell": {"a": 5.673, "c": 11.199}, "sites": [["Zn", "4a", 0, 0, 0], ["Ge", "4b", 0, 0, 0.5], ["As", "8d", 0.2511, 0.25, 0.125]], "relaxed_in": "r²SCAN", "starting_structure": "a measured one from the Crystallography Open Database"}, "ground_state": {"method": "r²SCAN", "program": "our DFT code", "energy_above_hull_meV_per_atom": 0, "magnetic_order": "none"}, "notes_on_the_results": {"notes": ["Aligned by the mean electrostatic potential, HSE06's valence-band top lies 0.18 eV below r²SCAN's, and its conduction-band bottom 0.24 eV above r²SCAN's, whose gap is 0.61 eV with the supercell's settings. Unless it is said below, a deep level stays put while those edges move, so its depth changes by that edge's shift.", "The level (0/−1) is shallow: no deeper state of its hole was found by a search that began in PBEsol, and a hydrogen-like model with a calculated band mass of 0.23 free-electron masses binds it by roughly 0.014 eV. The level (−1/−2) is shallow: no deeper state of its hole was found by a search that began in PBEsol, and a hydrogen-like model with a calculated band mass of 0.23 free-electron masses binds it by roughly 0.055 eV.", "At a charge of −2, its 4 nearest As (at first 2.45 Å away) move about 0.25 Å inwards.", "At a charge of 0 it or the atoms near it can rearrange, but the best such structure that was found misses being stable by 0.15 eV where it comes nearest: one As atom nearby moves 2.1 Å, into the empty site, and then has 3 As at 2.54 to 2.59 Å.", "With the Fermi level at the valence-band top, the formation energy is 2.56 eV at a charge of +2 and 2.32 eV at +1. By these runs those charges are never stable, and in a larger cell the defect may not keep them.", "The remaining notes are on the crystal's structure and ground state.", "Only estimates put some other structures of this formula higher, so one may still be lower. They rest partly on a stored DFT result in our DFT code's r²SCAN+rVV10, shifted by a fit to the scale of our DFT code's r²SCAN, and partly on a structure that a learned potential relaxed, and DFT didn't.", "At its size, the gap in r²SCAN is typically 20 to 40% too narrow, by our tests, and can be under half the real one."]}, "run_times": {"this_property": ["Our DFT code, r²SCAN single point (8 atoms, 75 k-points): 7 s on 4 vCPUs (AMD EPYC).", "Our DFT code, HSE06 single point with band energies (8 atoms, 75 k-points, bands at 2 k-points): 69 s on 16 vCPUs (AMD EPYC).", "Our DFT code, r²SCAN single point with band energies (8 atoms, 5×5×5 k-mesh, bands at 4 k-points): 10 s on 4 vCPUs (AMD EPYC).", "Our DFT code, r²SCAN DFPT Γ-point phonons, permittivity and Born charges with their ground state (8 atoms, 200 k-points, further k-points of its own for the field's response): 1.7 min on 16 vCPUs (AMD EPYC).", "pydefect, finite-size charge corrections, 13 runs: 2 to 4 s each on 4 vCPUs (Intel Xeon), summing to 32 s.", "Its runs, timed or not, include those on the perfect crystal, and any on an element, but not those behind its hull of competing phases."]}}